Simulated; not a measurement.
{"material": "amorphous As₂₄Ga₁₄Sb₁₄Se₄₈", "family": "infrared chalcogenide glasses", "design": {"base": "Se", "second": "Ga", "second_percent": 14, "third": "As", "third_percent": 24, "fourth": "Sb", "fourth_percent": 14}, "nominal_atomic_percent": {"As": 24.0, "Ga": 14.0, "Sb": 14.0, "Se": 48.0}, "method": "One cell of this glass, which learned potentials quenched from the melt and DFT then relaxed. One cell's values scatter about the glass's. The melts were cooled under a load, which was chosen to bring six trial glasses near their measured densities. So fast a quench leaves more disorder than a real glass has, and the composition may really crystallise or unmix. VASP then calculated the cells in r²SCAN+rVV10 at one k-point, without spin. A learned potential proposes how the ions follow a strain or a field, and directions in which it slides are pinned. That can leave one cell's modulus a fifth too high. The moduli are Voigt's averages, an upper bound. Neighbours are counted within 0.4 Å of the sum of their covalent radii but not across four-membered rings, and their means are over the atoms. The mean bond length averages each kind of bond's median. The formation energy is from the elements' crystals and molecules, with no correction. The electrons' responses are plain r²SCAN's. The spectrum is of independent electrons on a finer mesh, with the empty bands raised by HSE06's shift. Tauc's line is fitted where α is 100,000 to 400,000 per cm. The index is at 1550 nm, from that spectrum alone. The index leaves out the defects' absorption, below the Tauc gap or under 0.25 eV in r²SCAN. A nearly gapless cell's index can be a fifth from the others'.", "check_against_measurements": {"summary": "Against measurements on chalcogenide films and glasses, this method's mean error, and its root-mean-square error in a change, were: density 3% low and 4% (32 cases, and 1 with no value); Young's modulus 14% low and 20% (32 cases); index 7% high and 11% (18 cases); dielectric constant κ 4% high and 24% (8 cases, and 2 with no value); Tauc gap 22% low and 29% (27 cases). Over amorphous materials of all sorts, they were 1% high and 2% for 50 bond lengths, and 1% high and 13% for 53 coordination numbers. Between like materials the Tauc gap did no better than predicting no change. There were too few cases to judge dielectric constant κ. No formation energy or thermal conductivity was compared.", "properties": {"density": {"bar": "met", "least_change_taken_as_resolved": "10%"}, "Young's modulus": {"bar": "missed, with an error in a change of 20%, against a bar of 13% and 44% for predicting no change", "least_change_taken_as_resolved": "22%"}, "refractive index": {"bar": "missed, with an error in a change of 11%, against a bar of 3.5% and 22% for predicting no change", "least_change_taken_as_resolved": "13%"}, "mean bond length": {"bar": "missed, with an error in a change of 2.7% among films, against a bar of 2% and 22% for predicting no change", "least_change_taken_as_resolved": "4%"}, "mean coordination number": {"bar": "missed, with an error in a change of 13% (15% among films), against a bar of 10% and 69% for predicting no change", "least_change_taken_as_resolved": "17%"}}, "failed": {"Tauc gap, between like materials": "an error in a change of 29%, against a bar of 9% and 24% for predicting no change"}}, "atoms_in_the_cell": {"As": 24, "Ga": 14, "Sb": 14, "Se": 48}, "density_g_per_cm3": 4.919, "youngs_modulus_gpa": 24.994, "mean_coordination": 2.86, "mean_bond_length_angstrom": 2.518, "formation_energy_ev_per_atom": -0.24, "static_dielectric_constant": 19.004, "refractive_index": 3.17, "tauc_gap_ev": 1.306, "bulk_modulus_gpa": 19.833, "shear_modulus_gpa": 9.688, "electronic_dielectric_constant": 9.508, "hse06_gap_between_levels_at_gamma_ev": 1.061, "failures": [], "structure_from_the_learned_potential": {"cubic_cell_side_angstrom": 13.992, "positions_angstrom": {"As": [[3.959, 7.686, 3.891], [9.176, 0.469, 4.505], [12.409, 8.51, 12.452], [11.038, 0.785, 1.437], [9.187, 2.383, 1.899], [7.617, 0.578, 1.196], [3.715, 4.421, 2.341], [7.969, 0.512, 9.527], [1.999, 11.274, 12.912], [9.496, 11.757, 2.19], [2.599, 8.843, 7.619], [11.038, 13.27, 3.404], [4.533, 7.817, 1.428], [5.964, 6.249, 4.175], [9.481, 13.259, 0.203], [4.812, 9.777, 7.099], [7.597, 13.085, 3.185], [10.114, 1.593, 10.102], [9.401, 7.537, 13.882], [0.706, 13.465, 7.794], [3.028, 6.053, 0.605], [5.175, 9.741, 4.646], [4.852, 5.212, 13.101], [13.082, 0.055, 5.93]], "Ga": [[5.444, 3.2, 10.116], [12.806, 7.579, 2.192], [10.699, 9.408, 6.966], [2.56, 2.806, 7.554], [13.842, 9.712, 9.251], [10.888, 10.613, 9.908], [13.596, 2.363, 5.252], [11.11, 4.934, 13.953], [6.058, 1.157, 6.73], [12.84, 2.768, 8.753], [0.04, 4.193, 2.184], [5.702, 7.03, 10.017], [2.502, 0.178, 4.692], [13.939, 10.437, 1.779]], "Sb": [[2.562, 13.347, 11.413], [6.274, 13.226, 12.812], [7.473, 8.37, 4.905], [12.443, 1.999, 12.614], [2.856, 12.619, 1.193], [6.901, 6.478, 1.687], [0.394, 0.254, 1.325], [0.192, 7.13, 6.386], [8.943, 12.974, 6.717], [6.666, 4.465, 6.107], [7.481, 10.11, 9.539], [4.395, 10.111, 12.62], [1.952, 5.449, 10.288], [10.512, 5.386, 7.08]], "Se": [[1.072, 9.52, 5.863], [0.51, 6.29, 3.289], [5.782, 2.448, 4.734], [6.907, 5.009, 9.8], [9.336, 10.688, 5.473], [5.467, 3.624, 0.878], [10.629, 6.429, 1.823], [4.427, 1.611, 8.547], [6.959, 1.727, 11.367], [2.069, 10.479, 9.289], [9.809, 8.556, 9.052], [7.081, 8.44, 11.453], [2.177, 10.536, 2.614], [0.395, 13.166, 4.105], [0.11, 8.431, 0.222], [10.302, 6.244, 12.087], [4.073, 0.566, 13.225], [5.911, 7.685, 7.655], [2.074, 2.622, 5.201], [13.537, 7.362, 9.011], [12.9, 10.654, 11.329], [7.994, 2.149, 7.715], [12.365, 9.591, 3.352], [5.546, 11.346, 0.65], [2.825, 13.086, 6.812], [6.358, 12.8, 6.571], [7.81, 8.863, 2.365], [5.224, 11.805, 10.712], [12.954, 12.229, 0.545], [0.958, 1.127, 12.736], [3.567, 3.641, 11.677], [13.454, 4.614, 13.883], [12.33, 2.997, 3.354], [11.451, 13.977, 11.235], [12.263, 11.039, 7.872], [0.982, 1.657, 9.002], [10.604, 9.577, 13.587], [3.519, 7.374, 10.98], [2.005, 2.837, 1.833], [12.987, 4.265, 6.838], [2.847, 5.153, 7.886], [11.176, 1.319, 7.959], [9.047, 11.759, 10.829], [9.117, 4.58, 5.058], [4.236, 13.864, 3.128], [11.5, 7.448, 5.67], [9.376, 3.292, 13.677], [12.621, 3.92, 10.772]]}}, "structure_relaxed_by_dft": {"cubic_cell_side_angstrom": 14.08, "positions_angstrom": {"As": [[4.069, 7.626, 3.852], [9.335, 0.534, 4.64], [12.49, 8.604, 12.558], [11.164, 0.461, 1.58], [9.425, 2.238, 1.953], [7.849, 0.453, 1.213], [3.625, 4.466, 2.258], [7.895, 0.597, 9.623], [2.126, 11.349, 12.927], [9.361, 11.678, 2.661], [2.671, 8.854, 7.553], [11.079, 13.158, 3.668], [4.494, 7.877, 1.351], [6.132, 6.249, 3.996], [9.592, 12.899, 0.478], [4.873, 9.841, 7.016], [7.597, 13.338, 3.391], [10.046, 1.602, 10.272], [9.467, 7.733, 14.046], [0.775, 13.628, 7.785], [2.91, 6.128, 0.53], [5.286, 9.714, 4.569], [4.74, 5.327, 13.087], [13.204, 0.098, 5.931]], "Ga": [[5.4, 3.296, 10.125], [12.916, 7.654, 2.214], [10.791, 9.417, 7.05], [2.535, 2.93, 7.519], [14.019, 9.744, 9.263], [11.048, 10.678, 9.919], [13.644, 2.415, 5.262], [11.265, 5.149, 0.005], [6.158, 1.242, 6.739], [12.812, 2.587, 8.937], [0.023, 4.211, 2.146], [5.69, 7.123, 10.029], [2.484, 0.283, 4.631], [0.018, 10.504, 1.841]], "Sb": [[2.727, 13.399, 11.423], [6.37, 13.47, 12.943], [7.635, 8.352, 4.746], [12.353, 2.118, 12.906], [2.934, 12.713, 1.13], [6.862, 6.508, 1.413], [0.386, 0.214, 1.02], [0.169, 7.029, 6.429], [8.989, 13.173, 6.866], [6.672, 4.52, 6.046], [7.634, 10.062, 9.53], [4.538, 10.209, 12.737], [1.892, 5.563, 10.297], [10.519, 5.445, 7.186]], "Se": [[1.078, 9.379, 5.788], [0.511, 6.3, 3.284], [5.94, 2.455, 4.678], [6.879, 5.092, 9.766], [9.164, 10.7, 5.841], [5.457, 3.764, 0.826], [10.681, 6.574, 1.885], [4.453, 1.747, 8.478], [6.964, 1.924, 11.441], [2.151, 10.551, 9.181], [9.979, 8.564, 9.184], [7.107, 8.488, 11.497], [2.266, 10.66, 2.61], [0.381, 13.362, 4.064], [0.129, 8.505, 0.232], [10.353, 6.389, 12.24], [4.101, 0.616, 13.273], [5.941, 7.755, 7.662], [2.048, 2.74, 5.167], [13.698, 7.387, 9.084], [13.051, 10.701, 11.336], [8.127, 2.191, 7.79], [12.501, 9.664, 3.399], [5.507, 11.602, 0.732], [2.868, 13.281, 6.76], [6.396, 12.96, 6.731], [7.834, 8.911, 2.204], [5.389, 11.879, 10.858], [13.062, 12.184, 0.506], [0.745, 0.792, 12.539], [3.514, 3.705, 11.675], [13.587, 4.791, 13.946], [12.376, 3.071, 3.357], [10.849, 0.154, 11.969], [12.406, 11.046, 7.851], [1.025, 1.757, 9.013], [10.74, 9.745, 13.725], [3.513, 7.449, 11.062], [1.966, 2.817, 1.739], [12.856, 4.142, 7.031], [2.829, 5.273, 7.901], [11.469, 0.699, 8.533], [9.156, 11.809, 10.728], [9.165, 4.672, 5.128], [4.233, 14.029, 3.072], [11.593, 7.451, 5.743], [9.784, 3.237, 13.832], [12.504, 3.856, 10.897]]}}, "run_times": ["melt and quench on a learned NEP in LAMMPS, and an anneal on PET-MAD-S 1.6, 6 runs (100 atoms): 1,082 to 1,178 s each on 4 vCPUs (AMD EPYC).", "r²SCAN+rVV10 relaxation in VASP, 6 runs (100 atoms): 430 to 1,835 s each on 16 vCPUs (AMD EPYC, Intel Xeon).", "r²SCAN response to a field in VASP, with no result: 70 s on 16 vCPUs (Intel Xeon).", "r²SCAN+rVV10 elastic constants in VASP, 6 runs (100 atoms): 543 to 880 s each on 16 vCPUs (Intel Xeon).", "HSE06 levels in VASP, 4 runs (100 atoms): 119 to 161 s each on 16 vCPUs (Intel Xeon).", "r²SCAN optical spectrum in VASP, 4 runs (100 atoms): 397 to 572 s each on 16 vCPUs (AMD EPYC, Intel Xeon).", "r²SCAN response to a field in VASP, 3 runs (100 atoms): 1,205 to 2,407 s each on 16 vCPUs (AMD EPYC, Intel Xeon).", "r²SCAN+rVV10 force constants in VASP, 3 runs (100 atoms): 407 to 481 s each on 16 vCPUs (AMD EPYC, Intel Xeon)."]}